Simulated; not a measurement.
{"property": "formation energy and charge levels of a defect in a 2D semiconductor or insulator", "host": "monolayer antimonene (buckled honeycomb)", "formula": "Sb", "defect": "N on a site of Sb", "symbol": "N_Sb", "series": ["Atoms on a site of Sb, in monolayer antimonene, with what is put in changing", "Monolayers with N on the site of an atom, with the host changing"], "method": "Plane-wave PAW DFT in our DFT code, on a free-standing monolayer that repeats only in its plane, with no symmetry and no vibrations. r²SCAN+rVV10 made 86 rough relaxations in a cell of 24 sites at one k-point, from different sites, remade bonds, random moves and net spins, and from the lowest neutral shapes among 120 relaxations in the learned potential PET-MAD and in another. r²SCAN+rVV10 relaxed the lowest few at each charge in the main cell of 72 sites at Γ, and HSE06, which has no dispersion here, relaxed the lowest few of those, and each charge's shape at the next. r²SCAN+rVV10 also tried HSE06's lowest. rev-vdW-DF2 relaxed only r²SCAN+rVV10's lowest, or failing that HSE06's. Each of these three functionals has its own lattice, which is held. Forces were brought under 0.025 eV/Å. The charges from −2 to +2 were tried. The screened hybrid is a single point on HSE06's structure. It is r²SCAN with a share of exact exchange that follows the sheet's calculated screening, from 7% at short range to 100% at long range. Spin–orbit coupling is only in the values that name it, which are single points with any moment along the normal. Each listed charge's lowest state in the main cell was tested by our DFT code's search for lower electronic states. A charged cell is corrected to a lone defect by our own form of the dielectric-slab correction (after Komsa and others, Phys. Rev. X 4, 031044), with r²SCAN+rVV10's static polarisabilities and the far atoms' potentials.", "lab_check_and_known_error": "This kind missed its lab check for levels, sites and ionisation energies, and passed it for the type of doping. The levels were measured by tunnelling in Mo and W dichalcogenides on substrates, while these sheets are free, and are themselves uncertain by 0.1 to 0.35 eV. With spin–orbit shifts added, HSE06's one-electron levels missed 21 measured depths by 0.30 eV on average (14% of the gap, against a mark of 10%), mostly by being shallower, and ordered 87% of clearly different pairs rightly. Its charge transition levels missed 12 by 0.29 eV (15%), the screened hybrid's by 0.27 (14%), and both ordered only 55% rightly. HSE06 had the measured type of doping in 24 of 26 cases, and the site, shape or spin in 10 of 14, some of them measured on thicker crystals, and two hosts' ionisation energies missed by 3% on average. Before doubtful measurements were set aside those were 25 of 29, 10 of 15 and, for three hosts, 6%. No formation energy was checked against a measurement. In r²SCAN+rVV10, and mostly in Mo and W dichalcogenides, a cell about twice as large moved formation energies and levels by 0.02 eV on average (under 1% of the mean energy or gap), though a shallow carrier's can move by 0.2. In that functional VASP repeated 49 formation energies to 0.02 eV on average (0.7% of their mean size), and 99 levels to under 0.01 eV (0.3% of the gap). In 59 cases from across this kind, a search with three times the starts found an HSE06 state that was over 0.1 eV lower (4% of a typical gap) at 10 of 195 charges, by up to 0.85 eV, though at none in a Mo or W dichalcogenide.", "definitions": "A defect counts as named while its guests stay near their sites and no other atom leaves its own by most of a bond. Other defects of the same atoms, such as swaps, weren't searched in full. Charge transition levels are thermodynamic, between the lowest shapes and spins found at each charge, and include the weakly screened energy of charging a sheet in vacuum. Of the band gaps, only the screened hybrid's and G₀W₀'s have that energy too, so a level just beyond another method's edge (a negative depth) can be inside a free sheet's gap. The screened hybrid's depths can be a few tenths of an eV too large, as its gap is mostly wider than G₀W₀'s and lacks spin–orbit coupling. A substrate or a dielectric would narrow the gap, and make donors and acceptors shallower. A carrier spreads over the cell if its mean weight on the outer half of the atoms is over 60% of that on all. A charge that is only such a carrier isn't counted, and a method that doesn't hold a charge has no value for its levels. A defect that is positive at mid-gap acts as a donor, and one that is negative as an acceptor, while a neutral one may still be a deep trap. There two charges are given where a level lies within 0.1 eV, and a neutral defect's spread carrier counts as given up. The screening length is 2π times the in-plane polarisability. One-electron levels are Kohn–Sham eigenvalues above that method's valence band, aligned by the far atoms with no charge correction. They're among the ten bands on either side of the last filled one, less those that spread over the cell. Without spin or spin–orbit coupling each holds two electrons. HSE06's solid reservoirs have r²SCAN+rVV10's cells, which are scaled to its own minimum unless they hold layers, chains or molecules. In a limit that is rich in one of the host's elements, the monolayer sets the other's, and no further compound is considered. A method in which the monolayer is unstable against its elements has no such limits. Heights count from the bent sheet, and nearest atoms are in Å from the defect's middle, with z along the normal. Moments are Hirshfeld's. A small v is a vacancy.", "notes": ["At the charge +2, r²SCAN+rVV10 didn't hold a further hole at the defect.", "In HSE06 the level to the charge -2 lies well inside the conduction band, and isn't listed."], "host_values": {"lattice_constants_Å": {"HSE06": [4.08], "r²SCAN+rVV10": [4.071], "rev-vdW-DF2": [4.098]}, "bonds_in_HSE06_Å": {"Sb–Sb": [2.85]}, "band_gap_eV": {"HSE06": 1.8, "screened hybrid": 2.53, "r²SCAN+rVV10": 1.5, "rev-vdW-DF2": 1.22, "r²SCAN+rVV10 with spin–orbit coupling": 1.23, "G₀W₀ from r²SCAN, on HSE06's structure": 2.48}, "valence_band_from_the_vacuum_eV": {"HSE06": -5.24, "screened hybrid": -5.63, "r²SCAN+rVV10": -5.07, "rev-vdW-DF2": -4.96, "r²SCAN+rVV10 with spin–orbit coupling": -4.8}, "static_screening_length_in_r²SCAN+rVV10_Å": 31.1}, "formation_energy_when_neutral_eV": {"from N₂ gas and solid Sb (R-3m)": {"HSE06": 2.22, "r²SCAN+rVV10": 1.83, "rev-vdW-DF2": 1.7}, "with Sb from the monolayer itself": {"HSE06": 2.28, "r²SCAN+rVV10": 2.02, "rev-vdW-DF2": 1.9}}, "charge_with_the_Fermi_level_at_mid_gap": {"HSE06": "0", "screened hybrid": "0", "r²SCAN+rVV10": "0", "rev-vdW-DF2": "0"}, "charges_stable_within_the_gap": {"HSE06": [0], "screened hybrid": [0, -1]}, "charge_transition_levels": [{"transition": "(+1/0)", "from_the_vacuum_eV": {"HSE06": -5.72, "screened hybrid": -5.74}, "above_the_valence_band_eV": {"HSE06": -0.48, "screened hybrid": -0.11}, "below_the_conduction_band_eV": {"HSE06": 2.28, "screened hybrid": 2.64}}, {"transition": "(0/-1)", "caution": "Some of these results are doubtful; see the notes after them.", "from_the_vacuum_eV": {"HSE06": -3.41, "screened hybrid": -3.44, "r²SCAN+rVV10": -3.5, "rev-vdW-DF2": -3.61, "r²SCAN+rVV10 with spin–orbit coupling": -3.51}, "above_the_valence_band_eV": {"HSE06": 1.84, "screened hybrid": 2.19, "r²SCAN+rVV10": 1.57, "rev-vdW-DF2": 1.34, "r²SCAN+rVV10 with spin–orbit coupling": 1.29}, "below_the_conduction_band_eV": {"HSE06": -0.03, "screened hybrid": 0.34, "r²SCAN+rVV10": -0.06, "rev-vdW-DF2": -0.12, "r²SCAN+rVV10 with spin–orbit coupling": -0.06}, "notes_on_the_results": {"caution": ["The defect overlaps its images, so this value depends on the cell's size. In r²SCAN+rVV10 it moves by +0.17 eV from Γ to the zone's boundary."]}}], "agreement_of_the_methods": "HSE06, r²SCAN+rVV10 and rev-vdW-DF2 agree on the sign of the formation energy from the elements, and span 0.52 eV, or 23% of the largest. HSE06, screened hybrid, r²SCAN+rVV10 and rev-vdW-DF2 agree on its charge at mid-gap. From the vacuum, the 2 functionals' (+1/0) levels span 0.02 eV, or 1% of HSE06's gap. From the vacuum, the 4 functionals' (0/-1) levels span 0.20 eV, or 11% of HSE06's gap.", "states": [{"charge": 1, "method": "HSE06", "net_spin_μB": 1, "structure": "One N lies 1.04 Å inwards from a site of Sb, with 3 Sb at 2.13 Å. Around a taken site of Sb, Sb–Sb has closed from 4.08 to 3.55 Å and Sb–Sb has closed from 4.08 to 3.56 Å (×2).", "largest_moments_μB": ["N 0.38", "Sb 0.07", "Sb 0.07", "Sb 0.06", "Sb 0.06", "Sb 0.06", "Sb 0.06"], "Bader_charges_e": ["N -1.34"], "one_electron_levels_in_the_gap_eV": {"HSE06": ["1.22: up, empty, 92% on Sb, 8% on N", "0.08: down, empty, 72% on Sb, 28% on N", "1.27: down, empty, 92% on Sb, 8% on N"]}, "charge_correction_eV": 0.6, "nearest_atoms": ["N 0.00 0.00 -0.33", "Sb 1.78 -1.03 -0.90", "Sb 0.00 2.05 -0.92", "Sb -1.78 -1.03 -0.92", "Sb -3.93 0.05 0.69", "Sb 1.92 -3.43 0.71", "Sb -1.93 -3.43 0.70", "Sb -2.01 3.38 0.69", "Sb 3.94 0.06 0.70", "Sb 2.01 3.39 0.68"]}, {"charge": 0, "method": "HSE06", "net_spin_μB": 0, "structure": "One N lies 0.89 Å inwards from a site of Sb, with 3 Sb at 2.13 Å. Around a taken site of Sb, Sb–Sb has closed from 4.08 to 3.44 Å (×3).", "Bader_charges_e": ["N -1.46"], "one_electron_levels_in_the_gap_eV": {"HSE06": ["1.54: empty, 94% on Sb, 6% on N"], "r²SCAN+rVV10 with spin–orbit coupling": ["0.94 (×2): empty"]}, "nearest_atoms": ["N 0.00 0.00 -0.19", "Sb -1.72 -0.99 -0.96", "Sb 1.72 -0.99 -0.96", "Sb 0.00 1.99 -0.96", "Sb 1.91 -3.37 0.71", "Sb -1.92 -3.37 0.71", "Sb 1.96 3.34 0.71", "Sb -1.96 3.34 0.71", "Sb 3.88 0.03 0.71", "Sb -3.88 0.03 0.70"]}, {"charge": -1, "method": "HSE06", "net_spin_μB": 1, "structure": "One N lies 0.98 Å inwards from a site of Sb, with 3 Sb at 2.14 Å. Around a taken site of Sb, Sb–Sb has closed from 4.08 to 3.48 Å (×2) and Sb–Sb has closed from 4.08 to 3.49 Å. The sheet bends by 0.2 Å across the cell.", "largest_moments_μB": ["Sb 0.09", "Sb 0.09", "Sb 0.09"], "Bader_charges_e": ["N -1.44"], "one_electron_levels_in_the_gap_eV": {"HSE06": ["1.41: up, filled, 94% on Sb, 6% on N", "1.62: down, empty, 96% on Sb, 5% on N"], "r²SCAN+rVV10 with spin–orbit coupling": ["0.92: filled", "1.04: empty"]}, "charge_correction_eV": 0.6, "nearest_atoms": ["N 0.00 0.00 -0.29", "Sb 1.74 -1.01 -1.00", "Sb -1.74 -1.01 -1.01", "Sb 0.00 2.01 -1.02", "Sb 1.92 -3.33 0.71", "Sb 3.84 0.01 0.69", "Sb -1.92 3.33 0.69", "Sb -3.84 0.00 0.69", "Sb -1.92 -3.33 0.70", "Sb 1.92 3.33 0.67"], "next_states_found": [{"higher_by_eV": {"HSE06": 0.69}, "net_spin_μB": 1, "structure": "One Sb lies 0.38 Å outwards and 1.09 Å sideways from a site of Sb, with 1 N at 2.05 Å and 2 Sb at 2.91 and 2.99 Å. From it, that site's other neighbours are 1 Sb at 3.41 Å. One N lies 0.08 Å from the sheet's middle plane, in a hollow, with 3 Sb at 2.05, 2.09 and 2.19 Å. A site of Sb is empty, and around it Sb–Sb is 4.46 Å, against 4.08 Å in the perfect sheet. Those two sites are 2.85 Å apart. The sheet bends by 0.4 Å across the cell."}]}], "lowest_neutral_shapes_of_the_search": [{"method": "r²SCAN+rVV10, roughly, in the small cell", "above_the_lowest_eV": 0.0, "net_spin_μB": 0, "structure": "One N lies 0.81 Å inwards from a site of Sb, with 3 Sb at 2.14 and 2.16 (×2) Å. Around a taken site of Sb, Sb–Sb has closed from 4.07 to 3.43 Å (×2) and Sb–Sb has closed from 4.07 to 3.45 Å."}, {"method": "r²SCAN+rVV10, roughly, in the small cell", "above_the_lowest_eV": 0.41, "net_spin_μB": 0, "structure": "One Sb lies 0.34 Å beyond the sheet's outer plane of atoms, with 1 N at 2.08 Å and 2 Sb at 2.96 Å. One N lies 1.04 Å inwards and 0.08 Å sideways from a site of Sb, with 3 Sb at 2.08 (×2) and 2.11 Å. A site of Sb is empty, and around it Sb–Sb is 4.24 Å, against 4.07 Å in the perfect sheet. Around a taken site of Sb, Sb–Sb has closed from 4.07 to 3.50 Å. Those two sites are 2.86 Å apart. The sheet bends by 0.1 Å across the cell."}, {"method": "r²SCAN+rVV10, roughly, in the small cell", "above_the_lowest_eV": 0.89, "net_spin_μB": 0, "structure": "One N lies 0.05 Å from the sheet's middle plane, in a hollow, with 3 Sb at 2.06, 2.11 and 2.13 Å. A site of Sb is empty, and around it Sb–Sb is 3.01, 3.43 and 4.41 Å, against 4.07 Å in the perfect sheet. Of the host's atoms, these have drawn together: Sb–Sb from 4.07 to 3.01 Å. Of the host's atoms, these have drawn apart: Sb–Sb from 2.86 to 3.55 Å. The sheet bends by 0.1 Å across the cell."}, {"method": "r²SCAN+rVV10, roughly, in the small cell", "above_the_lowest_eV": 1.27, "net_spin_μB": 0, "structure": "One Sb lies 0.41 Å outwards and 1.19 Å sideways from a site of Sb, with 3 Sb at 2.82 and 2.96 (×2) Å. From it, that site's other neighbours are 1 Sb at 4.26 Å. One N lies 1.06 Å inwards and 0.42 Å sideways from a site of Sb, with 3 Sb at 2.12 and 2.16 (×2) Å. Around a taken site of Sb, Sb–Sb has closed from 4.07 to 3.38 Å, Sb–Sb has closed from 4.07 to 3.47 Å and Sb–Sb has closed from 4.07 to 3.58 Å. Those two sites are 4.07 Å apart, in one plane of atoms. Of the host's atoms, these have drawn together: Sb–Sb from 4.07 to 3.08 Å. Of the host's atoms, these have drawn apart: Sb–Sb from 2.86 to 4.33 Å. The sheet bends by 0.3 Å across the cell."}], "run_times": ["r²SCAN+rVV10 single point in our DFT code (24 atoms): 11 s on 4 vCPUs (AMD EPYC).", "r²SCAN+rVV10 rough relaxations of the search, up to eight in turn, in our DFT code, 17 runs (24 atoms): 21 to 1,505 s each on 4 vCPUs (AMD EPYC, Intel Xeon).", "relaxations with a learned potential, and not DFT (24 atoms): 6 s on one shared H100.", "relaxations with the learned potential PET-MAD, and not DFT (24 atoms): 97 s on 16 vCPUs (AMD EPYC).", "r²SCAN+rVV10 single point in our DFT code, 5 runs (72 atoms): 57 to 161 s each on 16 vCPUs (AMD EPYC, Intel Xeon).", "r²SCAN+rVV10 relaxation in our DFT code, 11 runs (72 atoms): 74 to 1,394 s each on 16 vCPUs (AMD EPYC, Intel Xeon).", "HSE06 single point in our DFT code (72 atoms): 11 s on one H200.", "HSE06 relaxation in our DFT code, 2 runs (72 atoms): 14 to 18 s each on one H200.", "HSE06 relaxation in our DFT code, 2 runs (72 atoms): 281 to 785 s each on 16 vCPUs (AMD EPYC).", "HSE06 relaxation in our DFT code, 2 runs (72 atoms): 26 to 40 s each on one H100.", "HSE06 search for a lower electronic state in our DFT code (72 atoms): 64 s on one H100.", "screened hybrid single point in our DFT code (72 atoms): 38 s on one H200.", "screened hybrid single point with a search for a lower electronic state in our DFT code, 2 runs (72 atoms): 70 to 160 s each on one H100.", "rev-vdW-DF2 single point in our DFT code (72 atoms): 94 s on 16 vCPUs (Intel Xeon).", "rev-vdW-DF2 relaxation with a search for a lower electronic state in our DFT code, 4 runs (72 atoms): 141 to 374 s each on 16 vCPUs (AMD EPYC, Intel Xeon).", "HSE06 search for a lower electronic state in our DFT code, in which at least one calculation stopped for want of memory, 2 runs (72 atoms): 825 to 1,035 s each on 16 vCPUs (AMD EPYC, Intel Xeon).", "HSE06 search for a lower electronic state in our DFT code, 2 runs (72 atoms): 37 to 41 s each on one H200.", "r²SCAN+rVV10 search for a lower electronic state in our DFT code, 3 runs (72 atoms): 191 to 274 s each on 16 vCPUs (AMD EPYC, Intel Xeon).", "screened hybrid single point with a search for a lower electronic state in our DFT code, 2 runs (72 atoms): 59 to 122 s each on one H200.", "r²SCAN+rVV10 spin–orbit single point in our DFT code (72 atoms): 11 s on one H200.", "r²SCAN+rVV10 spin–orbit single point with a search for a lower electronic state in our DFT code, 2 runs (72 atoms): 13 to 30 s each on one H200.", "HSE06 search for a lower electronic state in our DFT code (72 atoms): 1,170 s on 32 vCPUs (Intel Xeon).", "r²SCAN+rVV10 spin–orbit single point with a search for a lower electronic state in our DFT code (72 atoms): 13 s on one H100."]}